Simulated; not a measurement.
{"material": "amorphous Si₆₁Ca₃₉ oxynitride with 9% N", "family": "silicate glasses and oxynitrides", "design": {"base": "Si", "second": "Ca", "second_percent": 39, "third": null, "third_percent": 0, "fourth": null, "fourth_percent": 0, "nitrogen": 9}, "nominal_atomic_percent": {"Ca": 15.35, "N": 5.46, "O": 55.18, "Si": 24.01}, "method": "One cell of this glass, which learned potentials quenched from the melt and DFT then relaxed. One cell's values scatter about the glass's. Springs kept the hot anions from pairing. So fast a quench leaves more disorder than a real glass has, and the composition may really crystallise or unmix. VASP then calculated the cells in r²SCAN+rVV10 at one k-point, without spin. A cell counts as relaxed if no force is over 0.15 eV/Å. A learned potential proposes how the ions follow a strain or a field, and directions in which it slides are pinned. That can leave one cell's modulus a fifth too high. The moduli are Voigt's averages, an upper bound. Neighbours are counted within 1.32 times the cation's usual distance to its three nearest anions, and their means are over the cations. The mean bond length averages each kind of bond's median. The formation energy is from the elements' crystals and molecules, whose runs had their own cutoff and k-meshes, with no correction. The electrons' responses are plain r²SCAN's. The spectrum is of independent electrons on a finer mesh, with the empty bands raised by HSE06's shift. Tauc's line is fitted where α is 30,000 to 200,000 per cm, and no gap is given where it ends well below the cells' lowest transitions. The index is at 633 nm, from ε∞ in a finite field, with that spectrum's dispersion.", "check_against_measurements": {"summary": "Against measurements on dense films and bulk glasses of oxides and oxynitrides, this method's mean error, and its root-mean-square error in a change, were: density 1% low and 5% (45 cases); Young's modulus 18% low and 21% (29 cases); index 1% high and 3% (34 cases); dielectric constant κ 3% low and 37% (76 cases); Tauc gap 13% low and 23% (31 cases, and 1 with no value). Over amorphous materials of all sorts, they were 1% high and 2% for 50 bond lengths, and 1% high and 13% for 53 coordination numbers. No formation energy or thermal conductivity was compared.", "properties": {"density": {"bar": "met", "least_change_taken_as_resolved": "12%"}, "Young's modulus": {"bar": "missed, with an error in a change of 21% (23% among films), against a bar of 11% and 64% for predicting no change", "least_change_taken_as_resolved": "26%"}, "refractive index": {"bar": "missed, with an error in a change of 4.1% among films, against a bar of 3.5% and 19% for predicting no change", "least_change_taken_as_resolved": "7%"}, "dielectric constant κ": {"bar": "missed, with an error in a change of 37% (45% among films), against a bar of 15% and 90% for predicting no change", "least_change_taken_as_resolved": "57%"}, "Tauc gap": {"bar": "missed, with an error in a change of 23%, against a bar of 9% and 39% for predicting no change", "least_change_taken_as_resolved": "26%"}, "mean bond length": {"bar": "missed, with an error in a change of 2.7% among films, against a bar of 2% and 22% for predicting no change", "least_change_taken_as_resolved": "4%"}, "mean coordination number": {"bar": "missed, with an error in a change of 13% (15% among films), against a bar of 10% and 69% for predicting no change", "least_change_taken_as_resolved": "17%"}}}, "atoms_in_the_cell": {"Ca": 15, "N": 6, "O": 54, "Si": 24}, "density_g_per_cm3": 2.683, "youngs_modulus_gpa": 79.187, "mean_coordination": 4.667, "mean_bond_length_angstrom": 1.99, "formation_energy_ev_per_atom": -2.952, "static_dielectric_constant": 7.543, "refractive_index": 1.633, "tauc_gap_ev": 5.912, "bulk_modulus_gpa": 61.515, "shear_modulus_gpa": 30.801, "electronic_dielectric_constant": 2.622, "hse06_gap_between_levels_at_gamma_ev": 5.115, "failures": [], "structure_from_the_learned_potential": {"cubic_cell_side_angstrom": 11.15, "positions_angstrom": {"Ca": [[9.757, 6.878, 8.395], [9.642, 6.976, 4.245], [6.321, 1.383, 3.674], [9.612, 10.796, 2.027], [6.464, 4.962, 10.054], [0.808, 1.316, 7.6], [6.064, 0.562, 6.805], [6.088, 8.337, 3.487], [2.97, 4.029, 8.815], [5.462, 7.266, 7.73], [3.278, 6.774, 0.631], [0.714, 9.569, 9.958], [3.284, 4.893, 3.624], [2.066, 1.345, 2.52], [3.532, 0.713, 9.5]], "N": [[10.187, 11.054, 6.577], [9.659, 9.423, 8.906], [5.84, 2.581, 1.451], [10.642, 2.438, 5.601], [4.877, 8.711, 0.805], [4.993, 4.917, 1.044]], "O": [[1.879, 7.034, 5.028], [4.469, 10.351, 7.842], [0.917, 3.128, 9.119], [4.088, 3.795, 5.906], [2.385, 8.874, 3.219], [7.711, 10.197, 7.288], [7.559, 6.549, 4.139], [1.72, 5.275, 1.897], [8.969, 0.982, 8.564], [10.086, 2.242, 10.621], [5.064, 5.026, 8.132], [3.21, 10.72, 1.492], [6.232, 8.801, 5.702], [0.526, 3.147, 3.094], [9.939, 0.047, 4.202], [1.145, 0.762, 10.135], [4.972, 6.298, 4.108], [8.94, 5.683, 10.3], [5.977, 2.666, 7.475], [5.475, 0.228, 0.31], [2.796, 6.098, 9.75], [8.875, 8.773, 2.822], [7.714, 0.819, 1.861], [4.589, 1.275, 5.212], [7.758, 7.497, 7.438], [2.998, 1.935, 7.407], [2.144, 2.233, 4.886], [9.523, 8.628, 0.299], [6.478, 4.207, 3.45], [9.011, 8.863, 5.508], [0.731, 10.652, 2.052], [5.491, 10.486, 2.852], [1.231, 4.61, 5.102], [7.206, 7.547, 1.119], [1.919, 5.776, 7.359], [9.459, 6.452, 1.775], [7.41, 1.84, 10.519], [2.784, 9.455, 5.801], [1.787, 8.603, 0.61], [3.392, 3.031, 2.246], [0.31, 9.071, 4.835], [7.762, 4.514, 1.089], [3.196, 8.028, 7.947], [0.712, 7.59, 8.871], [1.205, 2.79, 0.691], [10.439, 4.339, 1.066], [7.184, 9.285, 10.348], [10.685, 6.365, 6.203], [3.845, 2.802, 10.612], [6.448, 4.95, 5.956], [1.899, 10.386, 8.16], [5.848, 7.07, 9.974], [7.956, 1.339, 5.364], [9.099, 11.031, 10.909]], "Si": [[0.748, 4.036, 1.679], [9.542, 1.209, 5.429], [8.89, 1.314, 10.146], [4.306, 3.297, 0.934], [0.584, 2.253, 10.411], [3.509, 2.225, 5.891], [0.704, 3.097, 4.736], [6.187, 8.168, 11.087], [1.894, 8.641, 4.738], [9.177, 10.645, 7.879], [6.363, 5.547, 4.442], [7.624, 8.747, 6.457], [5.465, 4.042, 6.898], [1.947, 9.639, 1.797], [6.666, 1.301, 0.755], [6.34, 4.189, 1.819], [8.773, 9.524, 10.304], [8.737, 7.875, 1.527], [10.196, 9.965, 5.265], [1.051, 5.971, 5.996], [2.111, 6.918, 8.576], [4.831, 10.272, 1.409], [3.102, 9.624, 7.426], [9.179, 5.239, 0.663]]}}, "structure_relaxed_by_dft": {"cubic_cell_side_angstrom": 11.123, "positions_angstrom": {"Ca": [[9.728, 6.867, 8.367], [9.619, 6.956, 4.242], [6.307, 1.383, 3.668], [9.597, 10.797, 2.009], [6.442, 4.937, 10.033], [0.812, 1.308, 7.59], [6.048, 0.55, 6.808], [6.043, 8.324, 3.464], [2.976, 4.013, 8.802], [5.448, 7.245, 7.714], [3.264, 6.76, 0.644], [0.706, 9.541, 9.929], [3.288, 4.864, 3.627], [2.058, 1.333, 2.531], [3.52, 0.7, 9.498]], "N": [[10.167, 11.023, 6.552], [9.637, 9.397, 8.873], [5.819, 2.577, 1.453], [10.6, 2.449, 5.608], [4.862, 8.693, 0.804], [4.973, 4.911, 1.045]], "O": [[1.893, 7.015, 5.016], [4.464, 10.322, 7.834], [0.928, 3.123, 9.099], [4.088, 3.778, 5.885], [2.401, 8.843, 3.193], [7.688, 10.168, 7.263], [7.538, 6.546, 4.115], [1.728, 5.261, 1.906], [8.947, 0.986, 8.529], [10.058, 2.254, 10.594], [5.048, 5.014, 8.116], [3.194, 10.703, 1.466], [6.205, 8.778, 5.674], [0.524, 3.134, 3.097], [9.915, 0.063, 4.18], [1.131, 0.751, 10.114], [4.948, 6.29, 4.108], [8.91, 5.671, 10.275], [5.966, 2.653, 7.469], [5.453, 0.235, 0.285], [2.795, 6.073, 9.74], [8.868, 8.776, 2.825], [7.694, 0.82, 1.844], [4.584, 1.255, 5.204], [7.734, 7.469, 7.409], [2.998, 1.929, 7.403], [2.133, 2.208, 4.887], [9.496, 8.612, 0.293], [6.444, 4.194, 3.454], [8.99, 8.838, 5.485], [0.726, 10.621, 2.049], [5.47, 10.482, 2.836], [1.248, 4.592, 5.095], [7.192, 7.537, 1.126], [1.935, 5.75, 7.345], [9.447, 6.444, 1.777], [7.384, 1.855, 10.48], [2.789, 9.445, 5.776], [1.786, 8.576, 0.587], [3.373, 3.016, 2.253], [0.319, 9.049, 4.807], [7.752, 4.502, 1.111], [3.19, 8.004, 7.925], [0.708, 7.564, 8.852], [1.202, 2.768, 0.703], [10.417, 4.323, 1.072], [7.157, 9.272, 10.319], [10.668, 6.356, 6.198], [3.826, 2.788, 10.589], [6.44, 4.942, 5.947], [1.888, 10.36, 8.134], [5.846, 7.043, 9.947], [7.92, 1.317, 5.355], [9.073, 11.013, 10.873]], "Si": [[0.753, 4.021, 1.687], [9.512, 1.212, 5.42], [8.864, 1.325, 10.111], [4.286, 3.294, 0.938], [0.583, 2.248, 10.391], [3.502, 2.208, 5.882], [0.699, 3.086, 4.74], [6.172, 8.145, 11.06], [1.903, 8.618, 4.714], [9.156, 10.617, 7.848], [6.345, 5.541, 4.434], [7.6, 8.721, 6.427], [5.456, 4.03, 6.883], [1.944, 9.612, 1.778], [6.64, 1.307, 0.744], [6.318, 4.184, 1.818], [8.748, 9.506, 10.266], [8.721, 7.868, 1.533], [10.173, 9.943, 5.235], [1.063, 5.952, 5.984], [2.111, 6.892, 8.562], [4.812, 10.257, 1.388], [3.096, 9.598, 7.405], [9.161, 5.228, 0.668]]}}, "run_times": ["melt and quench on the learned potential PET-MAD-S 1.6 (with VASP's single points, to correct its pressure), 6 runs (97 to 104 atoms): 4,112 to 6,992 s each on 4 vCPUs (AMD EPYC, Intel Xeon).", "r²SCAN+rVV10 relaxation in VASP, 6 runs (97 to 104 atoms): 354 to 1,529 s each on 16 vCPUs (AMD EPYC, Intel Xeon).", "r²SCAN response to a field in VASP, 4 runs (97 to 104 atoms): 1,422 to 2,436 s each on 16 vCPUs (AMD EPYC).", "r²SCAN+rVV10 force constants in VASP, 4 runs (97 to 104 atoms): 440 to 926 s each on 16 vCPUs (Intel Xeon).", "r²SCAN+rVV10 elastic constants in VASP, 6 runs (97 to 104 atoms): 737 to 1,112 s each on 16 vCPUs (AMD EPYC, Intel Xeon).", "HSE06 levels in VASP, 4 runs (97 to 104 atoms): 175 to 219 s each on 16 vCPUs (AMD EPYC, Intel Xeon).", "r²SCAN optical spectrum in VASP, 4 runs (97 to 104 atoms): 517 to 939 s each on 16 vCPUs (AMD EPYC).", "r²SCAN response to a field in VASP (again, by damped steps, as the Born charges had missed their sum rule) (99 atoms): 2,783 s on 16 vCPUs (AMD EPYC)."]}